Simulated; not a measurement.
{"material": "CaSn₀.₂₅Ti₀.₇₅O₃/AgTa₀.₂₅Nb₀.₇₅O₃ on SrTiO₃(001)", "family": "junctions of perovskite oxides", "design": {"substrate": "SrTiO3", "face": "001", "first": "CaSn0.25Ti0.75O3", "second": "AgTa0.25Nb0.75O3"}, "junction": "CaSn₀.₂₅Ti₀.₇₅O₃/AgTa₀.₂₅Nb₀.₇₅O₃ on SrTiO₃(001)", "structure": "perovskite", "substrate": "SrTiO₃", "face": "(001)", "method": {"program": "dft", "version": "0.2.0 for most permittivities and relaxations of superlattices", "settings": "PAW at 520 eV. Each layer is relaxed in r²SCAN as a strained bulk crystal. Its band edges are those of a dielectric-dependent hybrid, which is PBE0 with its share of exact exchange set once to the inverse of the layer's electronic permittivity in r²SCAN. r²SCAN adds the shifts from a finer k-mesh and from spin–orbit coupling. The potentials at the atoms of an r²SCAN superlattice line up the two layers, whose middles are held while the interfaces relax, and the barriers are the mean of its two interfaces'."}, "check_against_measurements": {"summary": "The barrier for holes was compared with five measured junctions (Schafranek et al., 2011; Treske et al., 2015; Baniecki et al., 2017; Kim et al., 2019; Hoffmann et al., 2026), which are too few for a verdict. Two of the five are photoemission values that their authors think 0.3 and 0.4 eV too small, and two more junctions were left out since laboratories disagree. Its mean error was 0.58 eV in a value, more than the measured values' mean size of 0.34 eV, and 0.43 eV in a change between two junctions, which beats predicting no change (0.73 eV) only through one of the five. Two barriers calculated as 1.1 eV were measured as 0.16 and 0.30 eV, and one calculated as −0.54 eV as 0.15 eV. HSE06, which hadn't been chosen beforehand, did better on the same five, with 0.37 eV in a value and 0.16 eV in a change. The barrier for electrons did worse than predicting no change, with a mean error of 1.2 eV on six junctions, whose values were derived from valence offsets and gaps, or from tunnelling fits that their authors call underestimates (Kim et al., 2017 and 2019; Cho et al., 2021). Alloys and the gaps are unchecked.", "properties": {"barrier for holes": {"bar": "missed, with too few cases, an error in a change of 0.43 eV, against a bar of 0.35 and 0.73 for predicting no change, and an error in a value of 0.58 eV, against a bar of 0.17", "least_change_taken_as_resolved": "0.75 eV"}}, "failed": {"barrier for electrons": "an error in a change of 0.83 eV, against a bar of 0.13 and 0.27 for predicting no change"}}, "warnings": "An alloy is one small ordered cell, the interfaces are undoped, and the atoms don't vibrate. Whether a layer could be grown, or would relax its strain, separate or take another structure, is untested. Each bulk layer keeps a centre of inversion, so a ferroelectric is calculated unpolarised. The superlattice's free planes can polarise. In five junctions with a titanate, barring their moves in the plane changed the r²SCAN line-up by up to 0.05 eV. Relaxed in the DFT code's r²SCAN, eleven alloys' lattice constants lay from 0.1% below to 0.8% above the interpolated ones, so an alloy's strains can be out by that much. Two B cations in equal amounts are in rock-salt order, whose gap may be far from a random alloy's. The layers share an AO plane at one interface and a BO₂ plane at the other, and the barriers are the mean of the two. Those planes leave no charge even where the cations' valences differ, so any electron gas is left out.", "definitions": "The barrier for electrons is the second layer's conduction edge less the first's, and that for holes is the first's valence edge less the second's. Of the four methods, the last is the result, and the only one that the check against measurements speaks of. The substrate only sets the lattice in the plane. Strain is positive under tension, against a lattice that in an alloy is interpolated linearly between calculated ones.", "barriers_from_the_first_layer_into_the_second_eV": {"r²SCAN": {"electrons": -0.419, "holes": -0.826}, "HSE06": {"electrons": -0.658, "holes": -0.707}, "dielectric-dependent hybrid": {"electrons": -0.725, "holes": -1.046}, "that hybrid with spin–orbit coupling": {"electrons": -0.729, "holes": -1.108}}, "calculated_alignment": "straddling (type I)", "layers": [{"material": "CaSn₀.₂₅Ti₀.₇₅O₃", "is_an_ordered_model_of_an_alloy": true, "strains_along_the_cell_vectors_in_the_plane_percent": [1.38, 1.38], "principal_strains_in_the_plane_percent": [1.38, 1.38], "strain_along_the_growth_percent": -0.89, "mean_bonds_A": {"Sn–O": 2.051, "Ti–O": 1.975}, "mean_B_O_B_angles_degrees": {"in the plane": 153.7, "across the plane": 151.5}, "electronic_permittivity_r2scan": 5.09, "share_of_exact_exchange": 0.197, "orbitals_of_the_edges_r2scan": {"valence": {"O 2p": 0.991}, "conduction": {"O 2p": 0.015, "Ti 3d": 0.983}}, "gap_eV": {"r²SCAN": 2.844, "HSE06": 3.983, "dielectric-dependent hybrid": 4.22, "that hybrid with spin–orbit coupling": 4.218}, "structure_before_relaxing_A": {"symbols": ["O", "O", "O", "O", "O", "O", "O", "O", "O", "O", "O", "O", "Sn", "Ti", "Ti", "Ti", "Ca", "Ca", "Ca", "Ca"], "cell": [[5.524, 0.0, 0.0], [0.0, 5.524, 0.0], [0.0, 0.0, 7.643053]], "positions": [[1.2429, 1.5191, -0.191078], [4.0049, 1.2429, 0.191078], [1.5191, 4.2811, -0.191078], [4.2811, 4.0049, 0.191078], [0.276198, 0.0, 1.910763], [2.485802, 2.762, 1.910763], [1.2429, 1.5191, 4.012604], [4.0049, 1.2429, 3.630449], [1.5191, 4.2811, 4.012604], [4.2811, 4.0049, 3.630449], [-0.276198, 0.0, 5.73229], [3.038198, 2.762, 5.73229], [0.0, 0.0, 0.0], [2.762, 2.762, 0.0], [0.0, 0.0, 3.821527], [2.762, 2.762, 3.821527], [2.762, 0.0, 1.910763], [0.0, 2.762, 1.910763], [2.762, 0.0, 5.73229], [0.0, 2.762, 5.73229]]}, "structure_after_relaxing_A": {"symbols": ["O", "O", "O", "O", "O", "O", "O", "O", "O", "O", "O", "O", "Sn", "Ti", "Ti", "Ti", "Ca", "Ca", "Ca", "Ca"], "cell": [[5.524, 0.0, 0.0], [0.0, 5.524, 0.0], [-0.00575, 0.016698, 7.637497]], "positions": [[1.162738, 1.676114, 7.28168], [3.854843, 1.16519, 0.350198], [1.663407, 4.375508, 7.287298], [4.355512, 3.864583, 0.355816], [0.485561, 0.141201, 1.963381], [2.311384, 2.882315, 1.920637], [1.191336, 1.57842, 4.145185], [3.955071, 1.202742, 3.504042], [1.563179, 4.337956, 4.133455], [4.326914, 3.962278, 3.492311], [5.032689, -0.124503, 5.674116], [3.206866, 2.658383, 5.71686], [0.0, 0.0, -0.0], [2.762, 2.762, 0.0], [-0.002875, 0.008349, 3.818748], [2.759125, 2.770349, 3.818748], [2.809369, -0.235374, 1.95331], [-0.042817, 2.549815, 1.958676], [2.708881, 0.252072, 5.684186], [0.037067, 2.990883, 5.678821]]}}, {"material": "AgTa₀.₂₅Nb₀.₇₅O₃", "is_an_ordered_model_of_an_alloy": true, "strains_along_the_cell_vectors_in_the_plane_percent": [-0.56, -0.56], "principal_strains_in_the_plane_percent": [-0.56, -0.56], "strain_along_the_growth_percent": 0.5, "mean_bonds_A": {"Ta–O": 1.988, "Nb–O": 1.99}, "mean_B_O_B_angles_degrees": {"in the plane": 158.5, "across the plane": 163.8}, "electronic_permittivity_r2scan": 6.89, "share_of_exact_exchange": 0.145, "orbitals_of_the_edges_r2scan": {"valence": {"O 2p": 0.424, "Ag 4d": 0.575}, "conduction": {"Ta 5d": 0.026, "Nb 4d": 0.956, "Ag 4d": 0.014}}, "gap_eV": {"r²SCAN": 1.599, "HSE06": 2.618, "dielectric-dependent hybrid": 2.449, "that hybrid with spin–orbit coupling": 2.38}, "structure_before_relaxing_A": {"symbols": ["O", "O", "O", "O", "O", "O", "O", "O", "O", "O", "O", "O", "Ta", "Nb", "Nb", "Nb", "Ag", "Ag", "Ag", "Ag"], "cell": [[5.524, 0.0, 0.0], [0.0, 5.524, 0.0], [0.0, 0.0, 7.882423]], "positions": [[1.2429, 1.5191, -0.197059], [4.0049, 1.2429, 0.197059], [1.5191, 4.2811, -0.197059], [4.2811, 4.0049, 0.197059], [0.276202, 0.0, 1.970606], [2.485798, 2.762, 1.970606], [1.2429, 1.5191, 4.138271], [4.0049, 1.2429, 3.744152], [1.5191, 4.2811, 4.138271], [4.2811, 4.0049, 3.744152], [-0.276202, 0.0, 5.911817], [3.038202, 2.762, 5.911817], [0.0, 0.0, 0.0], [2.762, 2.762, 0.0], [0.0, 0.0, 3.941211], [2.762, 2.762, 3.941211], [2.762, 0.0, 1.970606], [0.0, 2.762, 1.970606], [2.762, 0.0, 5.911817], [0.0, 2.762, 5.911817]]}, "structure_after_relaxing_A": {"symbols": ["O", "O", "O", "O", "O", "O", "O", "O", "O", "O", "O", "O", "Ta", "Nb", "Nb", "Nb", "Ag", "Ag", "Ag", "Ag"], "cell": [[5.524, 0.0, 0.0], [0.0, 5.524, 0.0], [-0.001131, -0.003375, 7.895485]], "positions": [[1.16, 1.593528, 7.695858], [3.925111, 1.163562, 0.198462], [1.597758, 4.357063, 7.697024], [4.362869, 3.927097, 0.199628], [0.275389, 0.054121, 1.972025], [2.485173, 2.814976, 1.97412], [1.154955, 1.601453, 4.14692], [3.917294, 1.156562, 3.74916], [1.605574, 4.364063, 4.146326], [4.367914, 3.919172, 3.748565], [5.24748, -0.057496, 5.92346], [3.037696, 2.705649, 5.921366], [-0.0, -0.0, -0.0], [2.762, 2.762, -0.0], [-0.000566, -0.001687, 3.947743], [2.761434, 2.760313, 3.947743], [2.761473, -0.051484, 1.976029], [0.002957, 2.713253, 1.976571], [2.761396, 0.048109, 5.919456], [-0.004089, 2.807373, 5.918915]]}}], "superlattice": {"thicknesses_A": {"AgTa₀.₂₅Nb₀.₇₅O₃": 21.7, "CaSn₀.₂₅Ti₀.₇₅O₃": 24.8}, "atoms_held": [1, 3, 6, 8, 11, 14, 17, 20, 23, 26, 29, 31, 34, 36, 39, 42, 45, 48, 51, 53, 56, 59, 63, 66, 70, 73, 76, 79, 82, 85, 89, 92, 95, 98, 102, 105, 108, 111, 115, 118], "structure_before_relaxing_A": {"symbols": ["O", "O", "O", "O", "O", "O", "O", "O", "O", "O", "O", "O", "O", "O", "O", "O", "O", "O", "O", "O", "O", "O", "O", "O", "O", "O", "O", "O", "O", "O", "O", "O", "O", "Ta", "Ta", "Ta", "Nb", "Nb", "Nb", "Nb", "Nb", "Nb", "Nb", "Nb", "Ag", "Ag", "Ag", "Ag", "Ag", "Ag", "Ag", "Ag", "Ag", "Ag", "Ag", "O", "O", "O", "O", "O", "O", "O", "O", "O", "O", "O", "O", "O", "O", "O", "O", "O", "O", "O", "O", "O", "O", "O", "O", "O", "O", "O", "O", "O", "O", "O", "O", "O", "O", "O", "O", "O", "O", "O", "Sn", "Sn", "Sn", "Ti", "Ti", "Ti", "Ti", "Ti", "Ti", "Ti", "Ti", "Ti", "Ti", "Ca", "Ca", "Ca", "Ca", "Ca", "Ca", "Ca", "Ca", "Ca", "Ca", "Ca", "Ca", "Ca"], "cell": [[5.524, 0.0, 0.0], [0.0, 5.524, 0.0], [-0.021798, 0.044987, 46.534449]], "positions": [[1.139333, 1.64189, 46.334822], [1.16, 1.593528, 7.695858], [1.158869, 1.590153, 15.591343], [3.92398, 1.160187, 8.093947], [3.922849, 1.156812, 15.989432], [1.577091, 4.405425, 46.335988], [1.597758, 4.357063, 7.697024], [1.596627, 4.353688, 15.592509], [4.361738, 3.923722, 8.095113], [4.360607, 3.920347, 15.990598], [0.275389, 0.054121, 1.972025], [0.274258, 0.050746, 9.86751], [0.273127, 0.047371, 17.762995], [2.485173, 2.814976, 1.97412], [2.484042, 2.811601, 9.869605], [2.482911, 2.808226, 17.76509], [1.154955, 1.601453, 4.14692], [1.153824, 1.598078, 12.042405], [1.152693, 1.594703, 19.93789], [3.917294, 1.156562, 3.74916], [3.916163, 1.153187, 11.644645], [3.915032, 1.149812, 19.54013], [1.605574, 4.364063, 4.146326], [1.604443, 4.360688, 12.041811], [1.603312, 4.357313, 19.937296], [4.367914, 3.919172, 3.748565], [4.366783, 3.915797, 11.64405], [4.365652, 3.912422, 19.539535], [5.24748, 5.466504, 5.92346], [5.246349, 5.463129, 13.818945], [3.037696, 2.705649, 5.921366], [3.036565, 2.702274, 13.816851], [3.035434, 2.698899, 21.712336], [0.0, -0.0, -0.0], [-0.001131, 5.520625, 7.895485], [-0.002262, 5.51725, 15.79097], [2.760869, 2.758625, 7.895485], [2.759738, 2.75525, 15.79097], [-0.000566, 5.522313, 3.947743], [-0.001697, 5.518938, 11.843228], [-0.002828, 5.515563, 19.738713], [2.761434, 2.760313, 3.947743], [2.760303, 2.756938, 11.843228], [2.759172, 2.753563, 19.738713], [2.761473, 5.472516, 1.976029], [2.760342, 5.469141, 9.871514], [2.759211, 5.465766, 17.766999], [0.002957, 2.713253, 1.976571], [0.001826, 2.709878, 9.872056], [0.000695, 2.706503, 17.767541], [2.761396, 0.048109, 5.919456], [2.760265, 0.044734, 13.814941], [5.519911, 2.807373, 5.918915], [-0.00522, 2.803998, 13.8144], [-0.006351, 2.800623, 21.709885], [1.16394, 1.654309, 23.266141], [1.15819, 1.671007, 30.903638], [1.15244, 1.687705, 38.541135], [3.850295, 1.160083, 23.972156], [3.844545, 1.176781, 31.609653], [3.838795, 1.193479, 39.24715], [3.854843, 1.16519, 0.350198], [1.664609, 4.353703, 23.271759], [1.658859, 4.370401, 30.909256], [1.653109, 4.387099, 38.546753], [4.350964, 3.859476, 23.977774], [4.345214, 3.876174, 31.615271], [4.339464, 3.892872, 39.252768], [4.355512, 3.864583, 0.355816], [0.481013, 0.136094, 25.585339], [0.475263, 0.152792, 33.222836], [0.469513, 0.16949, 40.860333], [2.306836, 2.877208, 25.542595], [2.301086, 2.893906, 33.180092], [2.295336, 2.910604, 40.817589], [1.186788, 1.573313, 27.767143], [1.181038, 1.590011, 35.40464], [1.175288, 1.606709, 43.042137], [3.950523, 1.197635, 27.126], [3.944773, 1.214333, 34.763497], [3.939023, 1.231031, 42.400994], [1.558631, 4.332849, 27.755413], [1.552881, 4.349547, 35.39291], [1.547131, 4.366245, 43.030407], [4.322366, 3.957171, 27.114269], [4.316616, 3.973869, 34.751766], [4.310866, 3.990567, 42.389263], [5.033891, 5.377692, 21.658577], [5.028141, 5.39439, 29.296074], [5.022391, 5.411088, 36.933571], [5.016641, 5.427786, 44.571068], [3.202318, 2.653276, 29.338818], [3.196568, 2.669974, 36.976315], [3.190818, 2.686672, 44.613812], [-0.004548, 5.518893, 23.621958], [-0.010298, 5.535591, 31.259455], [-0.016048, 5.552289, 38.896952], [2.757452, 2.756893, 23.621958], [2.751702, 2.773591, 31.259455], [2.745952, 2.790289, 38.896952], [2.762, 2.762, 0.0], [-0.007423, 5.527242, 27.440706], [-0.013173, 5.54394, 35.078203], [-0.018923, 5.560638, 42.7157], [2.754577, 2.765242, 27.440706], [2.748827, 2.78194, 35.078203], [2.743077, 2.798638, 42.7157], [2.804821, 5.283519, 25.575268], [2.799071, 5.300217, 33.212765], [2.793321, 5.316915, 40.850262], [5.476635, 2.544708, 25.580634], [5.470885, 2.561406, 33.218131], [5.465135, 2.578104, 40.855628], [2.710083, 0.230267, 21.668647], [2.704333, 0.246965, 29.306144], [2.698583, 0.263663, 36.943641], [2.692833, 0.280361, 44.581138], [0.032519, 2.985776, 29.300779], [0.026769, 3.002474, 36.938276], [0.021019, 3.019172, 44.575773]]}, "structure_after_relaxing_A": {"symbols": ["O", "O", "O", "O", "O", "O", "O", "O", "O", "O", "O", "O", "O", "O", "O", "O", "O", "O", "O", "O", "O", "O", "O", "O", "O", "O", "O", "O", "O", "O", "O", "O", "O", "Ta", "Ta", "Ta", "Nb", "Nb", "Nb", "Nb", "Nb", "Nb", "Nb", "Nb", "Ag", "Ag", "Ag", "Ag", "Ag", "Ag", "Ag", "Ag", "Ag", "Ag", "Ag", "O", "O", "O", "O", "O", "O", "O", "O", "O", "O", "O", "O", "O", "O", "O", "O", "O", "O", "O", "O", "O", "O", "O", "O", "O", "O", "O", "O", "O", "O", "O", "O", "O", "O", "O", "O", "O", "O", "O", "Sn", "Sn", "Sn", "Ti", "Ti", "Ti", "Ti", "Ti", "Ti", "Ti", "Ti", "Ti", "Ti", "Ca", "Ca", "Ca", "Ca", "Ca", "Ca", "Ca", "Ca", "Ca", "Ca", "Ca", "Ca", "Ca"], "cell": [[5.524, 0.0, 0.0], [0.0, 5.524, 0.0], [-0.021798, 0.044987, 46.534449]], "positions": [[1.179493, 1.556651, 46.167647], [1.16, 1.593528, 7.695858], [1.17024, 1.581731, 15.558051], [3.92398, 1.160187, 8.093947], [3.92077, 1.157241, 15.98941], [1.526994, 4.317663, 46.178422], [1.597758, 4.357063, 7.697024], [1.584251, 4.346269, 15.590982], [4.361738, 3.923722, 8.095113], [4.366176, 3.925434, 16.005088], [0.335422, 0.059194, 1.975576], [0.274258, 0.050746, 9.86751], [0.303413, 0.07836, 17.756297], [2.451857, 2.833568, 1.950864], [2.484042, 2.811601, 9.869605], [2.444901, 2.773505, 17.758722], [1.13259, 1.610372, 4.150981], [1.153824, 1.598078, 12.042405], [1.205747, 1.532285, 20.046283], [3.9231, 1.156368, 3.708347], [3.916163, 1.153187, 11.644645], [3.869826, 1.091296, 19.552159], [1.626114, 4.378775, 4.161135], [1.604443, 4.360688, 12.041811], [1.661512, 4.393686, 20.018223], [4.375103, 3.9215, 3.722122], [4.366783, 3.915797, 11.64405], [4.410444, 3.884244, 19.417899], [5.233025, 5.469119, 5.922036], [5.246349, 5.463129, 13.818945], [3.031204, 2.702265, 5.912903], [3.036565, 2.702274, 13.816851], [3.13917, 2.690054, 21.642801], [-0.007675, 0.075341, 0.067627], [-0.001131, 5.520625, 7.895485], [-0.014186, 5.614933, 15.770396], [2.760869, 2.758625, 7.895485], [2.780476, 2.853899, 15.804584], [0.031545, 5.371612, 3.982193], [-0.001697, 5.518938, 11.843228], [-0.025018, 5.651453, 19.705947], [2.7278, 2.608774, 3.891783], [2.760303, 2.756938, 11.843228], [2.819944, 2.916893, 19.757275], [2.795389, 5.412678, 1.934118], [2.760342, 5.469141, 9.871514], [2.722354, 5.531307, 17.735598], [-0.00028, 2.686226, 1.927193], [0.001826, 2.709878, 9.872056], [0.066163, 2.748185, 17.743094], [2.780344, 0.016689, 5.925746], [2.760265, 0.044734, 13.814941], [5.471113, 2.750388, 5.92145], [-0.00522, 2.803998, 13.8144], [0.010423, 2.862965, 21.777461], [1.239375, 1.615156, 23.316772], [1.15819, 1.671007, 30.903638], [1.152191, 1.689092, 38.543978], [3.901273, 1.188117, 23.916748], [3.844545, 1.176781, 31.609653], [3.833635, 1.193152, 39.257997], [3.903849, 1.120251, 0.174481], [1.749375, 4.420234, 23.367624], [1.658859, 4.370401, 30.909256], [1.654263, 4.389235, 38.550186], [4.316473, 3.910323, 24.060697], [4.345214, 3.876174, 31.615271], [4.342485, 3.89036, 39.261938], [4.371648, 3.874719, 0.174404], [0.471055, 0.11959, 25.59481], [0.475263, 0.152792, 33.222836], [0.466094, 0.196084, 40.870957], [2.309966, 2.835247, 25.548284], [2.301086, 2.893906, 33.180092], [2.29167, 2.930387, 40.827819], [1.15687, 1.549131, 27.791146], [1.181038, 1.590011, 35.40464], [1.158778, 1.666545, 43.044871], [3.956368, 1.155718, 27.131079], [3.944773, 1.214333, 34.763497], [3.890091, 1.247664, 42.429577], [1.598512, 4.306658, 27.766735], [1.552881, 4.349547, 35.39291], [1.55495, 4.426133, 43.038805], [4.320081, 3.904376, 27.128405], [4.316616, 3.973869, 34.751766], [4.35266, 4.012827, 42.414905], [5.077837, 5.355917, 21.61755], [5.023865, 5.365243, 29.300089], [5.022391, 5.411088, 36.933571], [5.082716, 5.460801, 44.618838], [3.212793, 2.635017, 29.344899], [3.196568, 2.669974, 36.976315], [3.146099, 2.717081, 44.628528], [0.013924, 5.487169, 23.606333], [-0.010298, 5.535591, 31.259455], [-0.017027, 5.550868, 38.904231], [2.745771, 2.783578, 23.692214], [2.751702, 2.773591, 31.259455], [2.743591, 2.788893, 38.897328], [2.793832, 2.867223, 0.011138], [-0.019215, 5.633671, 27.446703], [-0.013173, 5.54394, 35.078203], [0.007778, 5.459241, 42.727885], [2.788917, 2.869797, 27.474276], [2.748827, 2.78194, 35.078203], [2.703643, 2.699684, 42.716575], [2.805054, 5.331978, 25.534928], [2.799071, 5.300217, 33.212765], [2.794844, 5.294137, 40.868404], [5.481783, 2.552417, 25.556871], [5.470885, 2.561406, 33.218131], [5.451171, 2.552162, 40.874994], [2.738104, 0.299328, 21.753058], [2.706193, 0.268152, 29.30552], [2.698583, 0.263663, 36.943641], [2.720737, 0.263722, 44.637447], [0.043419, 3.013933, 29.301631], [0.026769, 3.002474, 36.938276], [-0.008137, 3.000161, 44.634051]]}}, "run_times": ["r²SCAN relaxation of a strained layer in the DFT code, 4 runs (20 atoms): 39 to 89 s each on 16 vCPUs (AMD EPYC, Intel Xeon).", "r²SCAN bands and permittivity of a strained layer in the DFT code, 2 runs (20 atoms): 161 to 167 s each on 16 vCPUs (Intel Xeon).", "r²SCAN, HSE06, dielectric-dependent hybrid and spin–orbit levels of a strained layer in the DFT code, 2 runs (20 atoms): 196 to 212 s each on 16 vCPUs (AMD EPYC, Intel Xeon).", "r²SCAN relaxation of the superlattice (120 atoms): 546 s on 16 vCPUs (Intel Xeon)."]}